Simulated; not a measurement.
{"formula": "HfW3Fe8", "space_group": "P3m1", "property": "magnetic ground state among collinear orders", "method": {"name": "r²SCAN", "program": "dft", "known_error": "On metals of V to Ni other than oxides and halides in our tests, it told rightly whether a magnet has a net moment or is an antiferromagnet in 82 of 96, made strong magnets' net moments 14% too large on average, and gave moments to 13 of 22 that have no magnetic order. Its competing phases and elements may have used any of our builds. Put on one zero, their energies agreed within 0.13 meV per atom in nine of ten, but about one magnetic run in fifty ended in another state."}, "notes": ["The moments are spins alone, and a site's is that within a sphere whose radius is about 0.4 of its atom's shortest bond.", "A label such as W1 counts that element's sites, in the structure's order.", "The values with spin–orbit coupling rest on a further run, with no atom moved and the spins started along c. All the others leave it out.", "The polarisation is averaged over about 0.1 eV.", "Moments that are too large can reverse the polarisation's sign, as they do in iron.", "r²SCAN puts the magnetic metals Cr, Fe and Co too low in energy beside many of their compounds, so one that has been made can seem unstable, most of all where that element is among its competing phases.", "In our tests r²SCAN made most magnetic metals' net moments too large, a few by over half. A weak moment can be several times too large, and even a large one may not be real."], "caution": "Some of these results are doubtful; see the notes after them.", "values": {"magnetic_order": "ferromagnetic", "kind_of_order_is_decided_in_this_method": true, "net_moment_μB_per_formula_unit": 19.68, "magnetisation_T": 1.44, "site_moments_μB": {"Hf": -0.26, "W1": 0.04, "W2": 0.16, "W3": 0.1, "Fe1": 2.68, "Fe2": 2.6, "Fe3": 2.55, "Fe4": 2.59}, "spin_polarisation_at_fermi_level_percent": 39, "with_spin_orbit": {"sizes_of_spin_moments_μB": {"Hf": 0.25, "W": {"from": 0.04, "to": 0.15}, "Fe": {"from": 2.55, "to": 2.68}}, "net_spin_moment_μB_per_formula_unit": 19.64}, "without_it_on_the_same_k_points": {"sizes_of_spin_moments_μB": {"Hf": 0.25, "W": {"from": 0.05, "to": 0.16}, "Fe": {"from": 2.55, "to": 2.69}}, "net_spin_moment_μB_per_formula_unit": 19.77}, "list_of_orders": [{"order": "parallel spins", "energy_meV_per_magnetic_atom": 0}, {"order": "spins opposed in none of the Fe3–Fe3 pairs at 2.38 Å, none of the Fe1–Fe3 pairs at 2.41 Å, none of the Fe1–Fe4 pairs at 2.42 Å and all of the Fe2–Fe4 pairs at 2.43 Å", "energy_meV_per_magnetic_atom": 23}, {"order": "spins opposed in none of the Fe3–Fe3 pairs at 2.38 Å, all of the Fe1–Fe3 pairs at 2.41 Å, none of the Fe1–Fe4 pairs at 2.42 Å and none of the Fe2–Fe4 pairs at 2.43 Å", "energy_meV_per_magnetic_atom": 24}]}, "structure": {"cell": {"a": 4.833, "c": 7.883}, "sites": [["Hf", "1a", 0, 0, 0], ["W", "1a", 0, 0, 0.3889], ["W", "1b", "1/3", "2/3", 0.4969], ["W", "1b", "1/3", "2/3", 0.8646], ["Fe", "1c", "2/3", "1/3", 0.4366], ["Fe", "1c", "2/3", "1/3", 0.9352], ["Fe", "3d", 0.4972, 0.5028, 0.1897], ["Fe", "3d", 0.8356, 0.1644, 0.6851]], "relaxed_in": "r²SCAN", "starting_structure": "a calculated one from the Alexandria database"}, "ground_state": {"method": "r²SCAN", "program": "dft", "energy_above_hull_meV_per_atom": 136}, "notes_on_the_results": {"notes": ["By their coarse meshes of k-points, the list's energies can be several meV off.", "The opposed moments on Hf are too small to count in the order's name, and over 0.5 μB they would make it ferrimagnetic.", "This is the lowest state found from 21 collinear starts. The list's distances and energies, per Fe, are from rougher runs with fewer k-points, on the structure relaxed from parallel spins. With the two compared states relaxed and with the full k-points, the best other state lies 18.2 meV per Fe higher. The list leaves out further states, from +26 up."]}}